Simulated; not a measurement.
{"material": "NbAu₂ on GaN(000-1)", "family": "contacts to nitride semiconductors", "design": {"semiconductor": "GaN", "face": "(000-1)", "contact": "NbAu2"}, "name": "NbAu₂ on GaN(000-1)", "semiconductor": "GaN", "semiconductor_face": "(000-1)", "contact": "NbAu2", "contact_structure": "relaxed from COD 1510446", "contact_space_group": "P6/mmm", "spin": "none, so any magnetic order is left out", "terminating_element": null, "segregated_element": null, "method": "Periodic cells of alternating semiconductor and contact, each with two interfaces and its own orientation of the contact, which takes the strain. The learned potential PET-MAD chose each cell's endings and arrangement. Our DFT code then relaxed all but the semiconductor's middle in r²SCAN (PAW, 480 eV). A barrier joins r²SCAN's Fermi level to the bulk's HSE06 band edges through the electrostatic potential in that middle, with spin–orbit coupling in the valence edge. It is the named face's, and the interface energy is the mean of that face's and the opposite one's. The interface energy is against the bulk semiconductor and the strained contact, whose strain energy is the learned potential's, at the chemical potentials given, which are in the middle of any range that is left free, and against the pure element for any added atoms. That with no reservoir has each cell at the potentials that favour it least, of those that the two crystals allow. A relaxation has settled once its forces are under 0.12 eV/Å and the next step promises under 0.03 eV, or once they are under 0.35 eV/Å and two steps have gained under 0.03 eV.", "check_against_measurements": {"summary": "This method failed its comparison with measurements on such contacts. Against published electron barriers of 13 contacts on GaN and AlN, it was 1.16 eV off (root mean square), though studies of n-type and p-type layers differ by more than that among themselves. Within one study, the difference between two contacts was 1.00 eV off, which is worse than the 0.42 eV of predicting none. AlGaN₂, BN, most compounds and interface energies are unchecked. That comparison came before the search was made to favour stoichiometric faces, and a rerun of most of its cases was still worse than predicting none. The calculated gaps of GaN and AlN are 3.15 and 5.61 eV, against a measured 3.43 (Liu et al., MRS Proceedings) and 6.02 (Physical Review B 82, 075208, 2010). So these values are this method's, and aren't known to be a real contact's.", "properties": {}}, "notes": ["with one cell, the barrier is that of the arrangement found, and another search could give a different one", "on this polar face the barrier is rough, as the potential's slope in the semiconductor's middle is followed in a straight line to the face", "every interface is clean and at 0 K; the search lets the outer 3 to 4 Å of each crystal mix, which for a reactive metal can take up most or all of the contact, as that may be only 11 Å thick", "the search is short and can miss the lowest arrangement, and the barriers have no image lowering or band bending", "the k-mesh is shifted to leave out the zone's centre, so states at a band's very edge aren't sampled; a negative barrier means that the Fermi level lies in the band, and its size is rough", "VASP supplied the band edges' small steps from the k-mesh to the true extrema, and the spin–orbit shift", "in choosing the cells, any more or less N than a stoichiometric face has was priced at whichever end of the semiconductor's range of chemical potentials favours it least", "the search could add or remove outer atoms, so the element that meets the contact needn't be the one that usually ends this face"], "electron_barrier_eV": 1.33, "hole_barrier_eV": 1.82, "hse06_band_gap_eV": 3.15, "interface_energy_J_per_m2": 1.47, "interface_energy_with_no_reservoir_J_per_m2": 1.65, "values_are": "means over the cells", "cells_without_a_result": 0, "barrier_standard_error_eV": 0.27, "barrier_standard_error_is": "from the 0.27 eV by which such a contact's cells usually scatter", "chemical_potentials_against_the_elements_eV": {"Ga": -0.65, "N": -0.65, "Nb": -0.25, "Au": -0.13}, "cells": [{"contact_face": "(11-20)", "contact_strains_percent": [0.7, -1.3], "area_angstrom2": 44.0, "formula": "Au23Ga44N45Nb13", "electron_barrier_eV": 1.33, "hole_barrier_eV": 1.82, "interface_energy_J_per_m2": 1.47, "rough_electron_barrier_at_the_opposite_face_eV": 0.71, "k_mesh": [6, 4, 1], "largest_force_eV_per_angstrom": 0.115, "relaxation_settled": true, "thickest_mixed_layer_angstrom": 0.2, "contact_atoms": 36, "contact_atoms_over_3.6_angstrom_from_the_semiconductors": 24, "structure_from_the_learned_potential": {"lattice_angstrom": [[4.783, 2.761, 0.0], [-6.377, 5.523, 0.0], [-2.873, 3.207, 37.742]], "species": ["Au", "Au", "Au", "Nb", "Nb", "Au", "Au", "Au", "Au", "Au", "Nb", "Au", "Ga", "N", "Ga", "Ga", "Ga", "Nb", "N", "N", "N", "N", "N", "Ga", "Ga", "Ga", "Ga", "N", "N", "N", "N", "Ga", "Ga", "Ga", "Ga", "Ga", "Ga", "N", "N", "N", "N", "N", "Ga", "Ga", "Ga", "Ga", "Ga", "N", "N", "N", "N", "N", "Ga", "Ga", "Ga", "Ga", "Ga", "N", "N", "N", "N", "N", "Ga", "Ga", "Ga", "Ga", "Ga", "N", "N", "N", "N", "N", "Ga", "Ga", "Ga", "Ga", "Ga", "N", "N", "N", "N", "N", "Ga", "Ga", "Ga", "Ga", "Ga", "N", "N", "N", "N", "N", "Ga", "Ga", "Ga", "Ga", "Ga", "N", "N", "N", "N", "N", "Nb", "Nb", "Nb", "Au", "Au", "Au", "Au", "Au", "Au", "Nb", "Nb", "Nb", "Nb", "Au", "Au", "Au", "Au", "Nb", "Nb", "Au", "Au", "Au", "Au"], "cartesian_positions_angstrom": [[-1.123, 1.926, -15.733], [1.295, 0.423, -15.61], [1.272, 3.337, -15.637], [-3.597, 3.513, -15.593], [-1.22, 4.874, -15.575], [3.698, 1.771, -15.646], [-0.8, 6.912, -13.361], [-1.79, 3.103, -13.278], [-3.198, 5.602, -13.334], [0.614, 4.503, -13.137], [3.04, 3.028, -13.329], [0.662, 1.531, -12.97], [-1.608, 8.247, -10.885], [3.212, 3.697, -10.016], [-1.628, 2.778, -10.8], [-3.151, 5.513, -10.803], [0.005, 5.557, -10.797], [1.622, 2.758, -10.723], [-1.578, 6.441, -10.091], [-4.784, 6.405, -10.04], [-3.195, 3.692, -10.087], [-0.022, 3.694, -10.049], [1.59, 2.754, -7.471], [-1.59, 6.439, -8.124], [-3.194, 3.684, -8.116], [-4.783, 6.422, -8.065], [-0.011, 3.685, -8.061], [-0.0, 5.525, -7.477], [-3.18, 5.519, -7.477], [-1.592, 8.269, -7.463], [-1.604, 2.767, -7.464], [3.201, 3.684, -8.036], [-3.182, 5.519, -5.508], [-1.599, 2.764, -5.495], [0.001, 5.526, -5.507], [0.002, -0.009, -5.494], [1.591, 2.757, -5.495], [-4.781, 6.437, -4.882], [-3.191, 3.681, -4.878], [-1.594, 6.437, -4.878], [3.188, 3.68, -4.883], [-0.002, 3.682, -4.883], [-4.783, 6.443, -2.917], [-3.188, 3.682, -2.917], [-1.594, 6.443, -2.917], [3.188, 3.682, -2.917], [0.0, 3.682, -2.917], [-3.188, 5.522, -2.277], [-1.594, 2.761, -2.277], [0.0, 5.522, -2.277], [0.0, 0.0, -2.277], [1.594, 2.761, -2.277], [-3.188, 5.522, -0.32], [-1.594, 2.761, -0.32], [0.0, 5.522, -0.32], [0.0, 0.0, -0.32], [1.594, 2.761, -0.32], [-4.783, 6.443, 0.32], [-3.188, 3.682, 0.32], [-1.594, 6.443, 0.32], [3.188, 3.682, 0.32], [0.0, 3.682, 0.32], [-4.783, 6.443, 2.277], [-3.188, 3.682, 2.277], [-1.594, 6.443, 2.277], [3.188, 3.682, 2.277], [0.0, 3.682, 2.277], [-3.188, 5.522, 2.917], [-1.594, 2.761, 2.917], [0.0, 5.522, 2.917], [0.0, 0.0, 2.917], [1.594, 2.761, 2.917], [-3.19, 5.526, 4.866], [-1.593, 2.763, 4.865], [0.002, 5.525, 4.865], [0.001, 0.005, 4.862], [1.595, 2.763, 4.864], [-4.786, 6.447, 5.518], [-3.186, 3.684, 5.507], [-1.595, 6.45, 5.503], [3.189, 3.681, 5.514], [0.002, 3.681, 5.508], [-1.59, 6.449, 7.444], [3.186, 3.688, 7.459], [-0.003, 3.682, 7.455], [1.592, 0.933, 7.467], [-3.185, 3.678, 7.455], [-0.007, 5.525, 8.075], [-3.187, 5.534, 8.08], [-1.59, 2.755, 8.102], [1.598, 2.77, 8.126], [-0.005, 0.004, 8.124], [-3.161, 5.49, 10.008], [0.026, 5.506, 10.028], [1.57, 2.81, 10.071], [-1.584, 2.792, 10.067], [-1.613, 8.263, 10.059], [-3.19, 3.681, 10.574], [-0.006, 3.695, 10.662], [1.605, 0.923, 10.654], [-1.588, 6.416, 10.684], [3.185, 3.695, 10.752], [1.515, 0.795, 12.637], [3.487, 3.474, 12.751], [-1.567, 6.648, 12.725], [-3.286, 3.846, 12.793], [-0.263, 4.05, 12.873], [-3.492, 7.063, 14.948], [-2.072, 1.769, 15.134], [0.436, 0.156, 15.114], [0.423, 2.986, 15.253], [-2.078, 4.625, 15.152], [-4.51, 3.237, 15.17], [2.121, 2.82, 17.61], [-0.276, 1.44, 17.63], [-4.122, 5.369, 17.278], [-1.746, 6.742, 17.321], [-2.761, 2.991, 17.505], [-0.366, 4.365, 17.499], [-4.659, 3.516, 19.625], [-2.267, 4.903, 19.623], [0.257, 3.262, 19.931], [-2.13, 1.882, 19.937], [1.63, 0.92, 19.742], [4.023, 2.291, 19.788]]}, "structure_relaxed_in_r2scan": {"lattice_angstrom": [[4.783, 2.761, 0.0], [-6.377, 5.523, 0.0], [-2.927, 3.29, 37.743]], "species": ["Au", "Au", "Au", "Nb", "Nb", "Au", "Au", "Au", "Au", "Au", "Nb", "Au", "Ga", "N", "Ga", "Ga", "Ga", "Nb", "N", "N", "N", "N", "N", "Ga", "Ga", "Ga", "Ga", "N", "N", "N", "N", "Ga", "Ga", "Ga", "Ga", "Ga", "Ga", "N", "N", "N", "N", "N", "Ga", "Ga", "Ga", "Ga", "Ga", "N", "N", "N", "N", "N", "Ga", "Ga", "Ga", "Ga", "Ga", "N", "N", "N", "N", "N", "Ga", "Ga", "Ga", "Ga", "Ga", "N", "N", "N", "N", "N", "Ga", "Ga", "Ga", "Ga", "Ga", "N", "N", "N", "N", "N", "Ga", "Ga", "Ga", "Ga", "Ga", "N", "N", "N", "N", "N", "Ga", "Ga", "Ga", "Ga", "Ga", "N", "N", "N", "N", "N", "Nb", "Nb", "Nb", "Au", "Au", "Au", "Au", "Au", "Au", "Nb", "Nb", "Nb", "Nb", "Au", "Au", "Au", "Au", "Nb", "Nb", "Au", "Au", "Au", "Au"], "cartesian_positions_angstrom": [[-1.128, 1.876, -15.697], [1.346, 0.412, -15.618], [1.245, 3.286, -15.616], [-3.575, 3.452, -15.581], [-1.278, 4.837, -15.548], [3.745, 1.772, -15.646], [-0.852, 6.886, -13.39], [-1.772, 3.075, -13.271], [-3.229, 5.542, -13.364], [0.603, 4.519, -13.161], [2.926, 2.944, -13.278], [0.582, 1.473, -12.975], [-1.651, 8.238, -10.917], [3.195, 3.703, -9.973], [-1.622, 2.766, -10.806], [-3.156, 5.53, -10.841], [0.008, 5.562, -10.856], [1.639, 2.724, -10.724], [-1.576, 6.443, -10.095], [-4.785, 6.393, -10.031], [-3.195, 3.704, -10.098], [-0.005, 3.699, -10.071], [1.583, 2.754, -7.451], [-1.588, 6.443, -8.145], [-3.195, 3.692, -8.145], [-4.786, 6.422, -8.074], [-0.007, 3.692, -8.092], [0.004, 5.53, -7.475], [-3.178, 5.523, -7.472], [-1.594, 8.271, -7.452], [-1.601, 2.778, -7.464], [3.193, 3.687, -8.033], [-3.182, 5.521, -5.516], [-1.599, 2.77, -5.505], [0.002, 5.527, -5.518], [0.002, -0.008, -5.499], [1.586, 2.758, -5.496], [-4.78, 6.438, -4.872], [-3.192, 3.684, -4.872], [-1.592, 6.439, -4.87], [3.187, 3.684, -4.877], [-0.004, 3.686, -4.872], [-4.783, 6.443, -2.917], [-3.188, 3.682, -2.917], [-1.594, 6.443, -2.917], [3.188, 3.682, -2.917], [0.0, 3.682, -2.917], [-3.188, 5.522, -2.277], [-1.594, 2.761, -2.277], [0.0, 5.522, -2.277], [0.0, 0.0, -2.277], [1.594, 2.761, -2.277], [-3.188, 5.522, -0.32], [-1.594, 2.761, -0.32], [0.0, 5.522, -0.32], [0.0, 0.0, -0.32], [1.594, 2.761, -0.32], [-4.783, 6.443, 0.32], [-3.188, 3.682, 0.32], [-1.594, 6.443, 0.32], [3.188, 3.682, 0.32], [0.0, 3.682, 0.32], [-4.783, 6.443, 2.277], [-3.188, 3.682, 2.277], [-1.594, 6.443, 2.277], [3.188, 3.682, 2.277], [0.0, 3.682, 2.277], [-3.188, 5.522, 2.917], [-1.594, 2.761, 2.917], [0.0, 5.522, 2.917], [0.0, 0.0, 2.917], [1.594, 2.761, 2.917], [-3.188, 5.522, 4.874], [-1.592, 2.761, 4.874], [0.004, 5.521, 4.875], [-0.0, 0.001, 4.869], [1.595, 2.759, 4.872], [-4.786, 6.442, 5.509], [-3.184, 3.682, 5.505], [-1.592, 6.446, 5.495], [3.189, 3.679, 5.505], [0.004, 3.678, 5.506], [-1.59, 6.446, 7.446], [3.192, 3.679, 7.461], [-0.001, 3.676, 7.468], [1.595, 0.926, 7.466], [-3.181, 3.674, 7.466], [-0.007, 5.524, 8.066], [-3.185, 5.532, 8.072], [-1.588, 2.743, 8.095], [1.604, 2.762, 8.111], [0.003, -0.001, 8.114], [-3.153, 5.493, 10.019], [0.018, 5.507, 10.034], [1.58, 2.792, 10.074], [-1.591, 2.776, 10.076], [-1.604, 8.253, 10.072], [-3.193, 3.677, 10.57], [-0.003, 3.684, 10.629], [1.604, 0.913, 10.676], [-1.578, 6.414, 10.706], [3.196, 3.682, 10.758], [1.668, 0.884, 12.679], [3.296, 3.328, 12.781], [-1.724, 6.583, 12.783], [-3.319, 3.899, 12.778], [-0.164, 4.003, 12.8], [-3.569, 7.114, 15.098], [-2.1, 1.796, 15.139], [0.389, 0.192, 15.036], [0.352, 3.062, 15.241], [-2.129, 4.68, 15.154], [-4.61, 3.25, 15.147], [2.065, 2.858, 17.617], [-0.34, 1.464, 17.614], [-4.192, 5.4, 17.285], [-1.795, 6.781, 17.32], [-2.832, 3.018, 17.503], [-0.434, 4.388, 17.514], [-4.743, 3.547, 19.631], [-2.334, 4.93, 19.637], [0.227, 3.309, 19.946], [-2.164, 1.935, 19.947], [1.551, 0.932, 19.765], [3.94, 2.314, 19.804]]}}], "notes_on_the_results": {"notes": ["the search could add or remove atoms at the chemical potentials given, as if from a reservoir, and the interface energy includes what that gained; had the two crystals been their only source, with pure elements left over, the same cells would give 1.65 J/m², or less if those elements reacted in turn"]}, "run_times": ["structure search with the learned potential PET-MAD, 2 runs (71 to 125 atoms): 343 to 740 s each on 16 vCPUs (AMD EPYC).", "r²SCAN relaxation in our DFT code (125 atoms): 343 s on 16 vCPUs (AMD EPYC).", "r²SCAN single point in our DFT code (125 atoms): 839 s on 16 vCPUs (AMD EPYC)."]}